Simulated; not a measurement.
{"formula": "Ba3SrO4", "space_group": "Cmmm", "property": "infrared spectrum", "method": {"name": "r²SCAN, from the harmonic vibrations at Γ and the Born charges", "program": "dft", "known_error": "In our tests of r²SCAN on 200 measured infrared and Raman lines of 41 crystals, half of the frequencies were within 1.6% and nine in ten within 7%, soft ones worst, but no intensity was compared with a measurement."}, "notes": ["By symmetry, the optical modes are 2Ag + 2B1g + B2g + B3g, seen in Raman spectra alone; 4B1u + 5B2u + 5B3u, seen in infrared spectra alone; and Au, seen in neither.", "Only a few kinds of bond are examined in naming a mode's motion, so it may also stretch others.", "The lines are at their harmonic, transverse frequencies. Stability away from Γ wasn't calculated. Intensities are areas, averaged over directions and for a mole of the formula as it's written. A relative one has the largest as 100, and is null where symmetry forbids the line. Brackets give the direction of the field that is absorbed. Only the main shares of the kinetic energy are given.", "The remaining notes are on the crystal's structure and ground state.", "The gap in r²SCAN is typically 20 to 30% too narrow, by our tests."], "caution": "Some of these results are doubtful; see the notes after them.", "values": {"infrared_active_lines": 14, "strongest_line_cm-1": 91, "its_intensity_km_per_mol": 1125, "total_intensity_km_per_mol": 5782, "highest_polar_longitudinal_frequency_cm-1": 423, "lines": [{"frequency_cm-1": 64, "symmetry": "B3u (∥ a)", "relative_intensity": 3, "raman_active": false, "kinetic_energy": "Ba 93%"}, {"frequency_cm-1": 64, "symmetry": "B1u (∥ c)", "relative_intensity": 0, "raman_active": false, "kinetic_energy": "Ba 72%, Sr 26%"}, {"frequency_cm-1": 65, "symmetry": "B2u (∥ b)", "relative_intensity": 15, "raman_active": false, "kinetic_energy": "Ba 75%"}, {"frequency_cm-1": 69, "symmetry": "Au", "relative_intensity": null, "raman_active": false, "kinetic_energy": "Ba 100%"}, {"frequency_cm-1": 88, "symmetry": "B3u (∥ a)", "relative_intensity": 20, "raman_active": false, "kinetic_energy": "Ba 59%, O 29%"}, {"frequency_cm-1": 91, "symmetry": "B2u (∥ b)", "relative_intensity": 100, "raman_active": false, "kinetic_energy": "O 70%, Sr 27%", "motion": "stretches Sr–O and Ba–O"}, {"frequency_cm-1": 92, "symmetry": "B1u (∥ c)", "relative_intensity": 29, "raman_active": false, "kinetic_energy": "Ba 37%, O 34%, Sr 30%"}, {"frequency_cm-1": 102, "symmetry": "B1u (∥ c)", "relative_intensity": 81, "raman_active": false, "kinetic_energy": "O 59%, Sr 28%", "motion": "stretches Sr–O and Ba–O"}, {"frequency_cm-1": 108, "symmetry": "B3u (∥ a)", "relative_intensity": 88, "raman_active": false, "kinetic_energy": "O 62%, Sr 21%, Ba 16%", "motion": "stretches Sr–O and Ba–O"}, {"frequency_cm-1": 148, "symmetry": "B2u (∥ b)", "relative_intensity": 17, "raman_active": false, "kinetic_energy": "Ba 76%"}, {"frequency_cm-1": 165, "symmetry": "B3u (∥ a)", "relative_intensity": 35, "raman_active": false, "kinetic_energy": "O 52%, Ba 28%, Sr 20%", "motion": "stretches Ba–O"}, {"frequency_cm-1": 167, "symmetry": "B2u (∥ b)", "relative_intensity": 10, "raman_active": false, "kinetic_energy": "Ba 70%, Sr 19%"}, {"frequency_cm-1": 178, "symmetry": "B1u (∥ c)", "relative_intensity": 61, "raman_active": false, "kinetic_energy": "O 94%", "motion": "stretches Ba–O"}, {"frequency_cm-1": 191, "symmetry": "B3u (∥ a)", "relative_intensity": 26, "raman_active": false, "kinetic_energy": "O 43%, Ba 30%, Sr 27%"}, {"frequency_cm-1": 193, "symmetry": "Ag", "relative_intensity": null, "raman_active": true, "kinetic_energy": "O 100%"}, {"frequency_cm-1": 195, "symmetry": "B2g", "relative_intensity": null, "raman_active": true, "kinetic_energy": "O 100%", "motion": "stretches Sr–O and Ba–O"}, {"frequency_cm-1": 245, "symmetry": "B2u (∥ b)", "relative_intensity": 28, "raman_active": false, "kinetic_energy": "O 87%", "motion": "stretches Ba–O"}, {"frequency_cm-1": 254, "symmetry": "B3g", "relative_intensity": null, "raman_active": true, "kinetic_energy": "O 100%", "motion": "stretches Ba–O"}, {"frequency_cm-1": 258, "symmetry": "B1g", "relative_intensity": null, "raman_active": true, "kinetic_energy": "O 100%", "motion": "stretches Ba–O"}, {"frequency_cm-1": 375, "symmetry": "Ag", "relative_intensity": null, "raman_active": true, "kinetic_energy": "O 100%"}, {"frequency_cm-1": 417, "symmetry": "B1g", "relative_intensity": null, "raman_active": true, "kinetic_energy": "O 100%", "motion": "stretches Ba–O"}]}, "structure": {"cell": {"a": 7.719, "b": 10.903, "c": 3.853}, "sites": [["Ba", "2a", 0, 0, 0], ["Ba", "4f", 0.25, 0.25, 0.5], ["Sr", "2b", 0.5, 0, 0], ["O", "4h", 0.2595, 0, 0.5], ["O", "4i", 0, 0.2559, 0]], "relaxed_in": "r²SCAN", "starting_structure": "a calculated one from the Alexandria database"}, "ground_state": {"method": "r²SCAN", "program": "dft", "energy_above_hull_meV_per_atom": 24, "magnetic_order": "none"}, "notes_on_the_results": {"notes": ["The second strongest line, at 108 cm⁻¹, is 88% as strong as the strongest, so a small error could make them change places.", "The Born charges, as means over directions and each element's atoms, are 2.70 for Ba, 2.45 for Sr and −2.64 for O."]}, "run_times": {"this_property": ["r²SCAN DFPT Γ-point phonons, permittivity and Born charges with their ground state (8 atoms, 96 k-points, further k-points of its own for the field's response): 20 s on 16 vCPUs (AMD EPYC)."]}}